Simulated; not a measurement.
{"property": "XPS core-level shifts at a defect", "host": "α-Al₂O₃", "formula": "Al2O3", "space_group": "R-3c", "defect": "Ga on a site of Al next to La on a site of Al", "symbol": "Ga_Al–La_Al(-2)", "charge": -2, "series": ["Core-level shifts of Ga in α-Al₂O₃", "Core-level shifts of the host's atoms around a guest on a site of Al next to La on a site of Al in α-Al₂O₃"], "method": "Every value is calculated by DFT, and not measured, in the plane-wave PAW program VASP 6.6.1. The cell has 190 sites, on a lattice from r²SCAN in our DFT code, with one mean-value k-point, a cutoff of 410 eV, a finer grid for the density than usual and the PAW files Al_GW, Ga_d_GW, La and O. The start is the lowest state of this charge in an earlier search of many sites, shapes and spins, in r²SCAN and HSE06. Its relaxation is in the meta-GGA r²SCAN, as a closed shell. That state's bonds, charges and core levels are used to choose at most three atoms, within 5.5 Å of the defect. On that structure, r²SCAN, the screened hybrid HSE06 and the GGA PBEsol give each one's binding energy as the difference of two total energies (ΔSCF), without and with a whole core hole. Its electron leaves the cell, the valence electrons relax, and the atoms and the other core electrons are held. The hole has no spin, and there is no spin–orbit coupling. Such an energy holds a constant of the PAW file, so only its shift is given, from a reference in the same supercell. Our own code aligns each cell with the perfect one by its far atoms' core levels, and takes out the potential of a charged defect's images, as Kumagai and Oba's point charges (Phys. Rev. B 89, 195205) in the crystal's calculated static permittivity. Bader charges are from critic2, with the smooth valence density summed in the whole density's basins, so they can differ from all-electron ones. The warm-ups start from neutral atoms' density, which in a charged cell draws a harmless warning from VASP's mixer (BRMIX).", "definitions": "A positive shift is to a higher binding energy. It's that between two peaks of one sample, with one Fermi level, in the limit of few defects. A defect that moves the Fermi level also moves all the peaks together, which isn't counted. A charged defect's own potential is counted, with no screening by free carriers or by a nearby defect of the other sign. The initial-state part is from the Kohn–Sham core level in the ground state, and the screening part is the rest, which is negative where the electrons screen the hole better than at the reference. The final state is the one that an SCF with a closed shell reached, and there are no satellites, widths or intensities. Few atoms lie beside a dilute defect, so a shift doesn't show that its peak could be seen. A small v is a vacancy.", "lab_check": "This method missed its lab check, whose mark was a mean miss of 25%. On 36 shifts of a host's atom with one or two known bonds changed, r²SCAN's mean miss was 0.63 eV, or 56% of the measured shifts' mean size (59% in HSE06 and 52% in PBEsol). Of the 34 that were measured at 0.3 eV or more, it gave 33 the right sign and 1 almost no shift, but it gave the smaller shift of Si–H in silicon the wrong sign. All are lines of O, C, Si, Ge or As, so no metal's line was checked, and none was measured at a lone defect in a bulk crystal. They are of the same bond at a surface, at an interface or in a film, where its strain, screening and charge differ. Our shift was too large in 13 of the 14 where our defect was charged (mostly O–H), and too small in 15 of the 22 where it was neutral. On 6 shifts between two forms of a guest, mostly in heavily doped or implanted samples, r²SCAN's mean miss was 2.55 eV (89%), with every sign right. Most of that miss is from two shifts in SiO₂ between forms of opposite charge, which it made about 2.5 times too large.", "known_error": "In our tests in r²SCAN, a cell about twice as large moved 35 shifts at 16 charged defects by a mean 0.02 eV (1.5% of their mean size) and at most 0.08, and 12 shifts at 6 neutral ones by a mean 0.04 eV (6%) and at most 0.15, at a deep defect in silicon. A cutoff of 600 eV with harder PAW files for the light elements moved 20 shifts by a mean 0.01 eV (0.7%). Like atoms' core levels in the perfect cells differ by up to 0.04 eV, and mostly by under 0.01, so a shift of under 0.1 eV means little. Searching 61 defects again, with three times the random moves, found a lower state at 7 of their 183 stable charges (4%).", "notes": ["La's own line isn't given, as charge that falls into its 4f shell splits that line.", "In our tests on a few gas molecules, the frozen core of this PAW file for Al put two Al 2p shifts a mean 0.15 eV (12%) off all-electron ΔSCF's in PySCF."], "lines": [{"line": "Ga 2p", "atom": "Ga1", "which": "the defect's own Ga", "neighbours_in_r²SCAN": "6 O at 2.06 to 2.51 Å", "Bader_charge_in_r²SCAN_e": 0.81, "against": "the line of Ga_Al(0) in the same crystal", "shift_eV": {"r²SCAN": -2.91, "HSE06": -2.99, "PBEsol": -2.78}, "agreement_between_methods": "The three methods agree on the sign. They span 0.21 eV, or 7% of their mean size.", "parts_in_r²SCAN_eV": {"initial_state": -2.48, "screening": -0.43}, "alignment_and_images_included_in_r²SCAN_eV": -0.48, "reference_sites_in_r²SCAN": [{"neighbours": "6 O at 1.90 to 2.05 Å", "Bader_charge_e": 1.98}]}, {"line": "O 1s", "atom": "O5", "which": "the O whose bonds the defect changes most, or one of several such, which is on or near a site of its own, 2.1 Å from the nearest part of the defect", "neighbours_in_r²SCAN": "2 Al at 1.77 to 1.86 Å and 1 La at 2.10 Å", "Bader_charge_in_r²SCAN_e": -1.53, "against": "the line of O in the perfect crystal", "shift_eV": {"r²SCAN": -2.51, "HSE06": -2.5, "PBEsol": -2.39}, "agreement_between_methods": "The three methods agree on the sign. They span 0.12 eV, or 5% of their mean size.", "parts_in_r²SCAN_eV": {"initial_state": -1.98, "screening": -0.53}, "alignment_and_images_included_in_r²SCAN_eV": -0.47, "reference_sites_in_r²SCAN": [{"neighbours": "4 Al at 1.86 to 1.97 Å", "Bader_charge_e": -1.68}]}, {"line": "Al 2p", "atom": "Al17", "which": "of the Al at and around the defect, the one with the largest initial-state shift, which is on or near a site of its own, 2.9 Å from the nearest part of the defect", "neighbours_in_r²SCAN": "6 O at 1.86 to 1.96 Å", "Bader_charge_in_r²SCAN_e": 2.52, "against": "the line of Al in the perfect crystal", "shift_eV": {"r²SCAN": -1.11, "HSE06": -1.11, "PBEsol": -1.08}, "agreement_between_methods": "The three methods agree on the sign. They span 0.03 eV, or 3% of their mean size.", "parts_in_r²SCAN_eV": {"initial_state": -1.05, "screening": -0.06}, "alignment_and_images_included_in_r²SCAN_eV": -0.46, "reference_sites_in_r²SCAN": [{"neighbours": "6 O at 1.86 to 1.97 Å", "Bader_charge_e": 2.52}]}], "structure_in_r²SCAN": {"shape": "One Ga lies 0.44 Å from a 6-fold site of Al, with 6 O at 2.06 to 2.51 Å. One La lies 0.64 Å from a 6-fold site of Al, with 10 O at 2.10 to 2.99 Å. Those two atoms are 3.31 Å apart.", "largest_force_eV_per_Å": 0.03, "triplet_above_the_closed_shell_at_this_structure_and_k_point_eV": 2.51, "nearest_and_most_shifted_atoms": {"columns": "atom, x, y and z (Å from the defect's middle), Bader charge (e), and initial-state shift (eV; Al 2p, Ga 2p and O 1s) from its own site in the perfect crystal, or for one of the defect's own atoms from its reference", "rows": ["Ga1 1.143 -0.680 0.986 +0.81 -2.48", "La2 -1.143 0.680 -0.986 +2.03 –", "O3 3.159 -0.773 1.401 -1.63 -1.50", "O4 0.011 -2.396 1.435 -1.64 -1.68", "O5 -0.216 -1.210 -0.979 -1.53 -1.98", "O6 -0.283 2.662 -0.774 -1.59 -1.14", "O7 -3.306 0.644 -0.756 -1.60 -0.99", "O8 0.180 1.304 1.343 -1.66 -1.58", "O9 1.845 0.746 -0.910 -1.65 -1.25", "O10 0.299 0.669 -3.020 -1.63 -1.27", "O11 2.060 -2.003 -0.938 -1.65 -1.68", "O12 -2.054 -0.568 -3.022 -1.64 -1.13", "O13 -1.962 2.088 -2.990 -1.64 -1.06", "O14 -1.959 -0.691 1.283 -1.68 -0.32", "Al15 3.543 -2.004 0.039 +2.52 -0.96", "O16 -2.207 2.139 1.319 -1.68 -0.38", "Al17 1.224 -0.720 -2.054 +2.52 -1.05", "O18 0.460 3.593 1.431 -1.67 -1.19"]}, "references": {"Ga_Al(0)": "One Ga lies on a 6-fold site of Al, with 6 O at 1.90 to 2.05 Å."}, "primitive_cell_Å": ["-4.7596 0.0000 0.0000", "2.3798 -4.1219 0.0000", "-2.3798 1.3740 4.3321"], "supercell_matrix": [[-2, -3, -1], [0, 2, -1], [3, 0, -1]], "nearest_image_Å": 12.7}, "run_times": ["r²SCAN relaxation in VASP, with core levels and a triplet's single point, 2 runs (190 atoms): 518 to 703 s each on 16 vCPUs (Intel Xeon).", "r²SCAN relaxation of the perfect cell in VASP, with core levels (190 atoms): 185 s on 16 vCPUs (Intel Xeon).", "r²SCAN single point in VASP, and its Bader charges in critic2, 3 runs (190 atoms): 443 to 489 s each on 16 vCPUs (AMD EPYC).", "r²SCAN single points without a core hole and with each, in VASP, from a semilocal warm-up, 4 runs (190 atoms): 357 to 945 s each on 16 vCPUs (AMD EPYC).", "HSE06 single point without a core hole, in VASP, from a semilocal warm-up, 3 runs (190 atoms): 898 to 1,107 s each on 16 vCPUs (AMD EPYC, Intel Xeon).", "HSE06 single point with a core hole, in VASP, from a semilocal warm-up, 6 runs (190 atoms): 961 to 2,197 s each on 16 vCPUs (AMD EPYC, Intel Xeon).", "PBEsol single points without a core hole and with each, in VASP, from a semilocal warm-up, 4 runs (190 atoms): 172 to 434 s each on 16 vCPUs (AMD EPYC, Intel Xeon).", "PBEsol single point without a core hole, in VASP, from a semilocal warm-up (190 atoms): 137 s on 16 vCPUs (AMD EPYC)."]}